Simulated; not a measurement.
{"formula": "Na4NiTeO6", "space_group": "P-1", "property": "refractive index and optical absorption", "method": {"name": "r²SCAN+U by independent particles, moved to HSE06's gap, without excitons, local fields, phonons or spin–orbit coupling", "program": "dft", "known_error": "We have no test on magnets, and in our tests on 54 other crystals with direct gaps over 1.2 eV, it missed the refractive index measured below the gap by 3% on average."}, "notes": ["In a magnet one shift for all transitions is crude, and those within an ion's own shell, which colour many such crystals, are missing. If p, d or f levels of Te form a band edge, spin–orbit coupling mixes them, which can brighten a weak or forbidden transition, though not one that parity forbids, and can shrink the spread between polarisations.", "The onsets share the error of HSE06's gap. In our tests on 44 magnetic insulators of 3d metals, HSE06 missed the measured gap, mostly an edge of absorption, by 0.7 eV on average, and was usually too wide.", "The remaining notes are on the crystal's structure and ground state.", "In our tests on oxides of divalent Mn or Ni, the gap in r²SCAN with a U was mostly too narrow, by up to 1.8 eV.", "r²SCAN+U can choose the wrong magnetic order, or give one to a crystal that really has none."], "caution": "The crystal's structure or ground state is in some doubt; see the notes after the results.", "structure": {"cell": {"a": 5.4, "b": 5.638, "c": 9.531, "alpha": 73.18, "beta": 89.73, "gamma": 80.6}, "sites": [["Na", "1a", 0, 0, 0], ["Na", "1f", 0.5, 0, 0.5], ["Na", "2i", 0.0072, 0.9938, 0.6568], ["Na", "2i", 0.2479, 0.4964, 0.9198], ["Na", "2i", 0.4802, 0.9944, 0.8307], ["Ni", "2i", 0.2499, 0.4973, 0.5827], ["Te", "2i", 0.2519, 0.5064, 0.2559], ["O", "2i", 0.0826, 0.287, 0.7678], ["O", "2i", 0.1272, 0.3041, 0.4441], ["O", "2i", 0.152, 0.288, 0.156], ["O", "2i", 0.3546, 0.7255, 0.08], ["O", "2i", 0.3747, 0.699, 0.3786], ["O", "2i", 0.4129, 0.7003, 0.6995]], "relaxed_in": "r²SCAN+U (U = 2.4 eV on Ni)", "starting_structure": "a measured one from the Crystallography Open Database"}, "values": {"refractive_index_at_long_wavelengths": 1.76, "electronic_permittivity": 3.1, "refractive_index_at_589_nm": 1.79, "refractive_index_at_589_nm_by_polarisation": {"nearly perpendicular to the ac plane": 1.75, "at 7° from c": 1.8, "at 8° from a": 1.81}, "birefringence_at_long_wavelengths": 0.051, "birefringence_at_589_nm": 0.057, "abbe_number": 37, "onset_of_direct_absorption_at_1_per_μm_eV": 4.86, "onset_above_band_gap_eV": 1.0, "onset_of_direct_absorption_at_10_per_μm_eV": 5.4, "direct_absorption_at_589_nm_per_μm": 0, "efficiency_of_an_ideal_solar_cell_0.5_μm_thick_by_direct_absorption_percent": 0.0}, "ground_state": {"method": "r²SCAN+U", "program": "dft", "energy_above_hull_meV_per_atom": 0, "magnetic_order": "ferromagnetic", "kind_of_order_is_decided_in_this_method": false}, "notes_on_the_results": {"notes": ["Every transition is moved up by 1.05 eV, which makes the least direct gap 3.92 eV, as in HSE06. The band gap in HSE06 is 3.86 eV, and without phonons nothing is absorbed between the two.", "The transition across r²SCAN+U's least direct gap, at Γ, is weak: its Kane energy 2|p|²/m is 0.07 eV, as a mean over polarisations. That is summed over the 2 transitions within about 0.03 eV of the lowest. The first transition at that point whose mean Kane energy is 1 eV or more lies 1.02 eV higher.", "Direct absorption that is under 1 per μm, but can still matter in a thick piece, begins at the least direct gap of 3.92 eV.", "Some polarisation reaches 1 per μm at 4.69 eV, and at 4.98 eV all of them do, a spread of 0.29 eV. The first polarisation lies at 8° from c and the last nearly perpendicular to the ac plane, 84° apart.", "Up to 11 eV, the mean ε₂, smoothed, has peaks of 2.4 at 6.1 eV and 5.1 at 10.7 eV.", "The remaining notes are on the crystal's structure and ground state.", "The magnetic order is undecided, since the lowest states are too close to rank with confidence.", "The gap depends on the order: in r²SCAN+U and on the same k-points, another state, with opposed spins and no net moment, has a gap that is 0.07 eV wider."]}, "run_times": {"this_property": ["HSE06 single point with band energies (24 atoms, 32 k-points, bands at 4 k-points, spin-polarised): 77 s on 16 vCPUs (AMD EPYC).", "r²SCAN+U single point with independent-particle optics, 2 runs (24 atoms, 168 k-points, spin-polarised): 1.9 min (1 k-point for the optics, 46 empty bands) and 35 min (74 empty bands) on 16 vCPUs (AMD EPYC).", "Together these used 10 vCPU-hours."]}}